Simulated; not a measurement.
{"formula": "KY3F10", "space_group": "Fm-3m", "property": "point defect", "of": {"defect": "Zr on Y's site"}, "method": {"name": "HSE06 supercell at one k-point, with the atoms held where r²SCAN left them after a search in PBEsol, and corrected for its size", "program": "VASP 6.6.1, with our DFT code for the band gap and the permittivities, and pydefect 0.10.1 for the correction"}, "notes": ["VASP then ran HSE06 on five of the defect's structures and on the perfect cell, with the atoms held. Those are the states that were stable in r²SCAN or might become so, with any other spin that lay lowest in PBEsol but that neither of the two could hold, and the hybrid hasn't tested any other charge. The valence-band top is the perfect cell's highest level, moved by r²SCAN's step from its k-point to the true top, and the gap of 9.2 eV is HSE06's by our DFT code.", "Each charge's spin was chosen at a k-point that splits degenerate levels, and in PBEsol unless another came close there, so a higher one may be the true one. Only the nearest neighbours are listed, so longer bonds may be left out.", "The remaining notes are on the crystal's structure and ground state.", "The gap of a halide in r²SCAN is typically 25 to 35% too narrow, by our tests."], "caution": "Some of these results are doubtful; see the notes after them.", "structure": {"cell": {"a": 11.54}, "sites": [["K", "8c", 0.25, 0.25, 0.25], ["Y", "24e", 0.2599, 0, 0], ["F", "32f", 0.3879, 0.3879, 0.3879], ["F", "48h", 0, 0.1659, 0.1659]], "relaxed_in": "r²SCAN", "starting_structure": "a measured one from the Crystallography Open Database"}, "values": {"host_band_gap_eV": 9.16, "stable_charges": null, "transition_levels": [{"charges": "+1/0", "above_valence_band_eV": 7.16, "below_conduction_band_eV": 2.0}, {"charges": "0/-2", "above_valence_band_eV": null, "below_conduction_band_eV": null}, {"charges": "-2/-3", "above_valence_band_eV": 8.97, "below_conduction_band_eV": 0.19}]}, "ground_state": {"method": "r²SCAN", "program": "our DFT code", "energy_above_hull_meV_per_atom": 0, "magnetic_order": "none"}, "notes_on_the_results": {"notes": ["Charges from +1 to −3 were calculated, in a supercell of 112 atoms whose images lie 11.5 Å apart. There, at one mean-value k-point, away from Γ, VASP relaxed 19 defect structures with PBEsol, and then, with r²SCAN, the best at each charge that the defect held. A relaxation stops, often at its first step in the second functional, once it is predicted to gain under 4 meV more in the first or 8 meV in the second, and that gain is counted. One that runs out of steps may have up to 50 meV left. The size correction (after Kumagai and Oba) uses a static permittivity of 9.4.", "At a charge of −1 it was run only without spin, between two states that have spin. So a lower state there may have been missed, and the level that skips it isn't settled.", "As the Fermi level rises through the gap, the defect's charge seems to go from +1 to 0, then −2, then −3. (+1/0) lies 7.16 eV above the valence-band top and 2.00 eV below the conduction-band bottom. (0/−2) isn't settled, and came out 8.50 eV above the valence-band top and 0.67 eV below the conduction-band bottom. It takes more than one electron at once, but there the charge −1 lies 0.00 eV higher, so near that a negative U isn't shown. (−2/−3) lies 8.97 eV above the valence-band top and 0.19 eV below the conduction-band bottom.", "Counting from the valence-band top, the study from r²SCAN's energies, in the same gap, has (+1/0) at 7.11 eV; (0/−1) at 8.22 eV; (−1/−3) at 8.61 eV.", "At a charge of +1, it has 8 F at 2.06 to 2.22 Å, where Y had 8 F at 2.20 to 2.35 Å. At a charge of 0, with one unpaired electron and 93% of the atoms' spin on one Zr, it has 8 F at 2.14 to 2.33 Å, where Y had 8 F at 2.20 to 2.35 Å. At a charge of −2, with one unpaired electron and 84% of the atoms' spin on one Zr, it has 4 F at 2.06 to 2.13 Å, where Y had 8 F at 2.20 to 2.35 Å (of which 4 F are now 3.11 to 3.15 Å away), and lies 0.9 Å off the site. At a charge of −3, it has 8 F at 2.10 to 2.51 Å, where Y had 8 F at 2.20 to 2.35 Å, and lies 0.3 Å off the site.", "Where Zr has a partly filled d or f shell, its levels are less sure, since its structures and spins come from semilocal functionals, and a hybrid too can misplace such a shell. That near the conduction-band bottom, and at so high a charge, (−2/−3) may not lie in the gap at all, given the error of the correction for the cell's size.", "In the study in r²SCAN, the last electron at a charge of −3 is bound hardly more deeply, if at all, than one that traps itself in the perfect crystal, which gains 1.15 eV with its self-interaction avoided. So it may belong or pass to the host, and that charge may not be stable. HSE06 often makes so wide a gap too narrow, by a few tenths of an eV or, in the widest, by over 2 eV, so levels may lie further from one edge or both than is given, and one just inside the true gap may be missed."], "on_the_method": {"known_error": "Twenty donors' levels were 0.13 eV from measured ones on average, but the eight deeper than 0.1 eV were 0.3 off and the worst 1.2."}}, "run_times": {"this_property": ["Our DFT code, r²SCAN single point (28 atoms, 3×3×3 k-mesh): 7 s on 4 vCPUs (AMD EPYC).", "Our DFT code, HSE06 single point (28 atoms, 16 k-points): 31 s on 16 vCPUs (AMD EPYC).", "Our DFT code, r²SCAN single point with band energies (28 atoms, 4×4×4 k-mesh, bands at 4 k-points): 10 s on 4 vCPUs (AMD EPYC).", "Our DFT code, r²SCAN DFPT Γ-point phonons, permittivity and Born charges with their ground state (28 atoms, 3×3×3 k-mesh, further k-points of its own for the field's response): 38 s on 16 vCPUs (AMD EPYC).", "pydefect, finite-size charge corrections, 24 runs: 2 to 4 s each on 4 vCPUs, summing to 66 s.", "Its runs, timed or not, include those on the perfect crystal, and the semilocal search for the defect's structures."]}}